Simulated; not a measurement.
{"formula": "Na4Sc3MoO8", "space_group": "R-3m", "property": "Bader charges", "method": {"name": "r²SCAN+U (U = 2.7 eV on Mo), with Bader's analysis of the density", "program": "our DFT code", "known_error": "In our tests on over 100 crystals, our DFT code's and VASP's mean charges of an element differed by 0.01 e in the median, and by about 0.3 e at most, in perchlorates, where our DFT code's match a calculation with all the electrons."}, "notes": ["A Bader charge is not an oxidation state: in a salt it's usually smaller, and in an alloy it also counts how the atoms share the space.", "Our own script averages the atoms' charges, and gives any maximum of the density on a bond between two like atoms of a non-metal or metalloid to those atoms.", "The remaining notes are on the crystal's structure and ground state.", "The gap in r²SCAN+U may be too narrow, but a U on Mo or W can also open a gap in a crystal that is really a metal.", "r²SCAN+U can choose the wrong magnetic order, or give one to a crystal that really has none."], "values": {"mean_charges_e": {"Na": 0.86, "Sc": 2.05, "Mo": 1.85, "O": -1.43}, "mean_basin_volumes_Å3": {"Na": 7.8, "Sc": 8.3, "Mo": 12.8, "O": 14.7}}, "structure": {"cell": {"a": 6.319, "c": 16.183}, "sites": [["Na", "3a", 0, 0, 0], ["Na", "9e", 0.5, 0, 0], ["Sc", "9d", 0.5, 0, 0.5], ["Mo", "3b", 0, 0, 0.5], ["O", "6c", 0, 0, 0.2349], ["O", "18h", 0.1644, 0.8356, 0.0975]], "relaxed_in": "r²SCAN+U (U = 2.7 eV on Mo)", "starting_structure": "a calculated one from the Alexandria database"}, "ground_state": {"method": "r²SCAN+U", "program": "our DFT code", "energy_above_hull_meV_per_atom": 0, "magnetic_order": "antiferromagnetic"}, "run_times": {"this_property": ["Our DFT code, r²SCAN+U single point with Bader charges (32 atoms, 108 k-points, spin-polarised): 37 s on 16 vCPUs (Intel Xeon)."]}}